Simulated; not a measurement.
{"material": "amorphous SiO₂/largely crystalline HfO₂ with an oxide layer of 75% Mo and 25% In", "family": "dipole layers between amorphous silica and largely crystalline hafnia", "design": {"dopant": "Mo", "codopant": "In", "share": 25}, "added_cations_1e14_per_cm2": {"In": 1.81, "Mo": 5.44}, "method": "Learned potentials made this structure. NEP89 quenched the two films, and PET-MAD relaxed them, and then, with every mass set to 25 u, melted the middle of the stack at 5000 K, held it at 3200 K for 4.5 ps, cooled it to 1400 K in 9 ps and then to 100 K, and relaxed it. r²SCAN at 500 eV (PAW, Γ point, dipole correction) then relaxed it for up to 12 steps, towards 0.12 eV/Å. Atoms tagged 0 stayed where the potentials put them, and those tagged 2 moved as one body. The undoped stacks' and crystalline oxides' values were calculated beforehand in the DFT code, with the same PAW files. A threshold shift is the vacuum step of a blank, which is the same stack with a layer of HfO₂, less this stack's.", "check_against_measurements": "This method missed its check: for six elements, differences between mean shifts were 0.32 V off, where 0.25 was allowed and predicting no change gives 0.44. That supports a large change's direction, and not its size. The other quantities are unchecked. No measured shift was compared for In. No measured shift was compared for Mo.", "limits": "There is no silicon channel, gate metal or fixed charge, and the layer was put at the interface by hand. The potentials have no explicit long-range electrostatics. PET-MAD's energies favour large dipoles more than r²SCAN's do, so it probably exaggerates differences between layers. The slab's free faces can set its gap. The melt's height is fixed by an assumed volume for each oxide, which the added thickness mostly repeats.", "note": "This is one small glass. Its step scatters from glass to glass by 0.6 to 1.2 V, depending on the layer, so only the mean of many is a prediction. A state's shares are as the DFT code divides it among the atoms, and another division would give other shares.", "zero_of_the_shifts": "The blank only adds HfO₂ to HfO₂, which should shift nothing, yet its vacuum step lies 0.26 ± 0.05 V from that of the stack with no layer, for an unknown cause. So the zero of these shifts is unsure by about that much, and those from the blank were mostly more negative than the measured ones.", "threshold_shift_of_all_cells_V": {"mean": -0.289, "standard_error": 0.073, "cells": 125, "mean_from_the_stack_with_no_layer": -0.028}, "r2SCAN": {"vacuum_step_hafnia_less_silica_eV": -1.508, "slab_gap_eV": 2.181, "highest_filled_state_shares": {"O": 0.94, "Si": 0.0, "Hf": 0.05, "Mo": 0.0, "In": 0.0}, "lowest_empty_state_shares": {"O": 0.37, "Si": 0.0, "Hf": 0.04, "Mo": 0.6, "In": 0.0}, "threshold_shift_V": 0.212, "largest_force_left_eV_per_angstrom": 0.108, "dopants": {"In": {"effective_coordination_number": 5.21, "oxygen_bond_angstrom": 2.129, "share_of_its_oxygens_on_Si": 0.0, "share_of_its_oxygens_on_Hf": 0.6}, "Mo": {"effective_coordination_number": 3.96, "oxygen_bond_angstrom": 1.784, "share_of_its_oxygens_on_Si": 0.17, "share_of_its_oxygens_on_Hf": 0.29}}, "Si_O_Si_bridges": 46, "oxygens_on_one_Si": 4, "O_O_bonds": 0}, "structure_from_the_learned_potentials": {"cell_angstrom": [10.5, 10.5, 30.0], "elements": "O O Si O O O O Si O O O Si O O O Si O Si Si O O O O O O O Si O Si Si O O O Si O O Si O Si O Si O O O O Si O O Si O Si O O O O Si O O Si O O Si Si O O Si Si O Si Si O O O O Hf O O O O O O O O O Hf Hf O Hf Hf O O Hf O Hf O O O Hf O Hf Hf O O O O O O Hf Hf O O O Hf Hf O O Hf O Hf O O Hf O O O Hf O O O O Hf Hf O Hf O O O Hf O O O O Hf Hf O O O O Mo O O O O O In O Mo O Mo O O In Mo Mo O Mo O O O O O O O", "tags": "10001001100001100100101100100110101011111001100111110011100001001111001122121112221222121112211211212121222122111212121122221221111222112111212111111111111111111111111111111", "positions_angstrom": [[6.382, 9.149, 9.678], [10.329, 9.98, 5.266], [3.38, 1.358, 5.969], [6.757, 5.049, 8.162], [0.742, 9.43, 9.785], [6.169, 8.656, 5.465], [4.841, 9.188, 7.648], [3.536, 9.992, 11.85], [3.027, 4.527, 14.631], [3.032, 5.545, 5.04], [8.821, 7.913, 5.342], [7.364, 7.682, 6.009], [7.902, 3.769, 6.194], [7.922, 7.153, 10.13], [1.291, 2.26, 12.392], [0.332, 0.782, 6.084], [10.494, 8.426, 7.374], [4.108, 2.115, 8.976], [10.331, 9.633, 8.463], [9.469, 2.91, 8.19], [9.358, 4.476, 10.32], [4.723, 3.605, 8.79], [5.683, 5.652, 10.37], [5.25, 0.979, 9.245], [10.488, 4.592, 6.486], [1.016, 7.548, 5.075], [10.285, 3.542, 9.413], [3.54, 8.05, 5.703], [9.413, 3.357, 6.629], [5.128, 7.673, 13.212], [10.13, 0.243, 11.845], [0.295, 0.471, 7.687], [0.215, 2.2, 10.169], [10.304, 8.426, 5.744], [4.375, 9.066, 12.882], [1.853, 0.997, 5.648], [0.537, 9.458, 11.396], [6.305, 7.494, 12.133], [2.806, 2.384, 11.754], [6.958, 3.363, 10.294], [10.355, 1.835, 11.703], [9.912, 2.078, 5.762], [6.963, 6.157, 5.705], [4.157, 6.36, 13.128], [0.969, 4.543, 8.961], [3.625, 4.202, 5.807], [1.872, 6.428, 7.206], [1.989, 9.623, 12.076], [7.675, 8.39, 9.104], [3.905, 9.606, 10.298], [6.003, 4.374, 9.42], [10.435, 8.067, 11.96], [3.558, 1.579, 7.576], [3.666, 2.724, 5.117], [3.311, 3.896, 12.159], [5.05, 9.859, 9.155], [2.976, 2.244, 10.132], [4.324, 0.111, 5.502], [2.386, 6.914, 5.722], [5.187, 4.408, 6.174], [7.48, 7.823, 7.608], [6.916, 6.389, 11.165], [4.714, 9.126, 6.046], [2.556, 3.998, 7.03], [7.486, 10.102, 15.851], [8.195, 3.857, 11.261], [3.015, 5.202, 13.106], [3.69, 1.085, 12.256], [6.7, 4.818, 6.551], [1.29, 4.928, 7.442], [7.64, 5.188, 12.015], [8.816, 9.54, 9.026], [6.394, 5.682, 24.895], [1.144, 8.436, 23.135], [2.736, 3.232, 19.313], [1.135, 5.709, 22.943], [8.043, 10.027, 19.239], [2.809, 1.901, 20.924], [6.426, 4.578, 21.316], [4.647, 8.438, 23.123], [4.646, 0.463, 22.938], [6.394, 0.432, 24.891], [8.161, 7.535, 19.331], [2.891, 5.684, 24.889], [9.896, 9.556, 23.432], [8.142, 1.719, 24.528], [1.04, 4.674, 19.206], [8.142, 6.968, 24.525], [1.209, 0.635, 20.869], [2.974, 4.495, 21.019], [9.535, 5.852, 13.919], [4.644, 1.721, 24.522], [4.642, 3.187, 23.132], [4.534, 0.796, 20.881], [6.17, 7.127, 20.827], [9.893, 8.121, 24.96], [5.082, 10.255, 19.084], [8.144, 0.761, 20.907], [6.391, 8.124, 24.947], [4.396, 6.036, 20.877], [4.643, 6.973, 24.516], [2.976, 9.981, 21.348], [6.391, 2.873, 24.956], [1.21, 1.911, 15.915], [1.139, 3.184, 23.132], [9.89, 5.679, 24.895], [8.149, 8.433, 23.134], [9.931, 8.682, 19.426], [9.889, 4.303, 23.425], [9.89, 2.871, 24.952], [6.415, 9.804, 21.29], [9.614, 3.111, 14.476], [8.135, 6.061, 20.791], [2.89, 4.304, 23.425], [9.921, 4.62, 21.276], [2.897, 8.123, 24.946], [1.135, 6.116, 20.808], [9.897, 0.431, 24.904], [9.831, 3.337, 19.686], [4.684, 10.051, 16.406], [2.891, 2.872, 24.952], [2.896, 9.556, 23.421], [8.149, 0.457, 22.947], [4.644, 5.708, 22.939], [9.829, 9.818, 21.211], [1.142, 1.72, 24.524], [2.898, 0.432, 24.889], [3.326, 6.723, 16.522], [0.509, 4.908, 16.285], [6.382, 1.856, 21.116], [6.482, 3.376, 19.708], [6.393, 4.304, 23.426], [8.14, 3.18, 23.132], [1.14, 6.97, 24.524], [9.913, 1.881, 21.112], [0.959, 2.116, 19.114], [8.141, 5.707, 22.943], [1.686, 5.916, 17.56], [1.147, 9.864, 19.349], [5.513, 5.029, 16.443], [1.139, 0.461, 22.943], [3.089, 4.344, 17.587], [6.4, 9.556, 23.421], [6.51, 8.672, 19.587], [3.351, 6.523, 18.989], [9.388, 2.682, 17.253], [6.37, 1.684, 17.456], [4.679, 2.472, 19.349], [10.478, 3.203, 15.909], [0.864, 7.606, 15.003], [8.94, 2.621, 12.033], [2.783, 7.083, 21.313], [0.709, 7.188, 18.775], [5.634, 7.667, 17.917], [1.141, 0.521, 17.562], [9.944, 7.178, 21.008], [0.182, 7.015, 13.546], [8.858, 8.394, 14.013], [4.547, 3.82, 15.415], [4.297, 2.197, 16.004], [3.029, 1.234, 17.984], [8.264, 0.777, 17.433], [4.762, 0.806, 17.509], [7.618, 8.43, 15.232], [5.592, 3.628, 14.122], [4.639, 6.225, 17.67], [1.585, 5.89, 12.854], [8.198, 4.654, 19.355], [8.149, 2.139, 19.34], [8.16, 7.434, 16.48], [9.908, 10.011, 17.448], [5.911, 7.805, 14.638], [5.308, 5.092, 19.08]]}, "structure_after_r2SCAN": {"cell_angstrom": [10.5, 10.5, 30.0], "elements": "O O Si O O O O Si O O O Si O O O Si O Si Si O O O O O O O Si O Si Si O O O Si O O Si O Si O Si O O O O Si O O Si O Si O O O O Si O O Si O O Si Si O O Si Si O Si Si O O O O Hf O O O O O O O O O Hf Hf O Hf Hf O O Hf O Hf O O O Hf O Hf Hf O O O O O O Hf Hf O O O Hf Hf O O Hf O Hf O O Hf O O O Hf O O O O Hf Hf O Hf O O O Hf O O O O Hf Hf O O O O Mo O O O O O In O Mo O Mo O O In Mo Mo O Mo O O O O O O O", "tags": "10001001100001100100101100100110101011111001100111110011100001001111001122121112221222121112211211212121222122111212121122221221111222112111212111111111111111111111111111111", "positions_angstrom": [[6.383, 9.131, 9.682], [10.329, 9.98, 5.266], [3.38, 1.358, 5.969], [6.757, 5.049, 8.162], [0.716, 9.386, 9.799], [6.169, 8.656, 5.465], [4.841, 9.188, 7.648], [3.54, 9.918, 11.854], [3.104, 4.42, 14.74], [3.032, 5.545, 5.04], [8.821, 7.913, 5.342], [7.364, 7.682, 6.009], [7.902, 3.769, 6.194], [7.939, 7.149, 10.131], [1.318, 2.206, 12.387], [0.332, 0.782, 6.084], [10.494, 8.426, 7.374], [4.118, 2.107, 8.978], [10.331, 9.633, 8.463], [9.469, 2.91, 8.19], [9.388, 4.457, 10.332], [4.723, 3.605, 8.79], [5.701, 5.643, 10.378], [5.251, 0.961, 9.244], [10.488, 4.592, 6.486], [1.016, 7.548, 5.075], [10.301, 3.518, 9.413], [3.54, 8.05, 5.703], [9.413, 3.357, 6.629], [5.155, 7.604, 13.24], [10.13, 0.206, 11.858], [0.295, 0.471, 7.687], [0.218, 2.171, 10.173], [10.304, 8.426, 5.744], [4.341, 8.954, 12.882], [1.853, 0.997, 5.648], [0.527, 9.405, 11.417], [6.337, 7.463, 12.162], [2.846, 2.317, 11.781], [6.981, 3.362, 10.294], [10.369, 1.8, 11.709], [9.912, 2.078, 5.762], [6.963, 6.157, 5.705], [4.261, 6.238, 13.215], [0.982, 4.518, 8.958], [3.625, 4.202, 5.807], [1.872, 6.428, 7.206], [1.987, 9.584, 12.068], [7.68, 8.387, 9.102], [3.913, 9.565, 10.299], [6.013, 4.366, 9.421], [10.452, 8.016, 12.027], [3.558, 1.579, 7.576], [3.666, 2.724, 5.117], [3.381, 3.797, 12.255], [5.052, 9.841, 9.157], [3.005, 2.224, 10.156], [4.324, 0.111, 5.502], [2.386, 6.914, 5.722], [5.187, 4.408, 6.174], [7.48, 7.823, 7.608], [6.94, 6.375, 11.167], [4.714, 9.126, 6.046], [2.556, 3.998, 7.03], [7.592, 9.974, 15.966], [8.221, 3.844, 11.269], [3.099, 5.098, 13.209], [3.713, 1.005, 12.268], [6.7, 4.818, 6.551], [1.29, 4.928, 7.442], [7.668, 5.178, 12.017], [8.809, 9.548, 9.014], [6.423, 5.464, 25.148], [1.173, 8.218, 23.387], [2.752, 3.012, 19.528], [1.165, 5.49, 23.196], [8.043, 9.821, 19.458], [2.82, 1.689, 21.136], [6.454, 4.364, 21.561], [4.677, 8.22, 23.375], [4.676, 0.245, 23.19], [6.424, 0.214, 25.143], [8.181, 7.329, 19.594], [2.921, 5.465, 25.141], [9.926, 9.338, 23.684], [8.172, 1.501, 24.78], [1.062, 4.451, 19.446], [8.172, 6.75, 24.777], [1.24, 0.408, 21.118], [2.988, 4.279, 21.278], [9.65, 5.644, 13.91], [4.673, 1.503, 24.774], [4.672, 2.968, 23.385], [4.56, 0.592, 21.133], [6.186, 6.909, 21.072], [9.923, 7.903, 25.212], [5.103, 10.074, 19.335], [8.168, 0.533, 21.154], [6.421, 7.905, 25.199], [4.426, 5.809, 21.136], [4.673, 6.755, 24.769], [3.008, 9.778, 21.593], [6.421, 2.655, 25.208], [1.199, 1.687, 16.137], [1.169, 2.966, 23.384], [9.92, 5.461, 25.148], [8.179, 8.215, 23.387], [9.959, 8.458, 19.655], [9.918, 4.085, 23.677], [9.92, 2.653, 25.205], [6.452, 9.588, 21.537], [9.644, 2.839, 14.627], [8.166, 5.848, 21.039], [2.92, 4.086, 23.677], [9.956, 4.401, 21.534], [2.926, 7.904, 25.198], [1.194, 5.891, 21.064], [9.926, 0.212, 25.156], [9.859, 3.119, 19.961], [4.778, 9.904, 16.662], [2.921, 2.654, 25.204], [2.926, 9.337, 23.673], [8.179, 0.239, 23.199], [4.674, 5.49, 23.192], [9.845, 9.595, 21.449], [1.171, 1.501, 24.776], [2.928, 0.213, 25.141], [3.279, 6.546, 16.814], [0.511, 4.655, 16.485], [6.409, 1.646, 21.362], [6.509, 3.157, 19.953], [6.423, 4.086, 23.679], [8.17, 2.961, 23.384], [1.17, 6.752, 24.776], [9.949, 1.659, 21.369], [0.965, 1.902, 19.334], [8.171, 5.489, 23.195], [1.658, 5.665, 17.787], [1.175, 9.652, 19.589], [5.491, 4.893, 16.652], [1.169, 0.243, 23.195], [3.11, 4.132, 17.8], [6.43, 9.338, 23.674], [6.519, 8.452, 19.83], [3.308, 6.231, 19.275], [9.351, 2.437, 17.423], [6.41, 1.521, 17.731], [4.703, 2.259, 19.593], [10.451, 2.958, 16.093], [0.87, 7.449, 15.055], [8.974, 2.618, 12.058], [2.827, 6.881, 21.577], [0.706, 6.98, 18.959], [5.583, 7.46, 18.217], [1.162, 0.312, 17.797], [10.0, 6.952, 21.234], [0.225, 6.892, 13.578], [8.883, 8.163, 14.135], [4.584, 3.676, 15.589], [4.351, 2.074, 16.238], [3.048, 1.075, 18.193], [8.279, 0.538, 17.653], [4.8, 0.656, 17.77], [7.625, 8.302, 15.33], [5.657, 3.46, 14.324], [4.597, 6.008, 17.936], [1.696, 5.831, 12.92], [8.23, 4.446, 19.612], [8.19, 1.928, 19.604], [8.031, 7.257, 16.591], [9.933, 9.774, 17.702], [5.918, 7.791, 14.67], [5.322, 4.873, 19.319]]}, "run_times": ["melt and quench of 2 cells with the learned potential PET-MAD, 64 runs (173 atoms): 3,303 to 6,552 s each on 4 vCPUs (AMD EPYC).", "r²SCAN relaxation, 128 runs (173 atoms): 122 to 1,024 s each on 16 vCPUs (AMD EPYC, Intel Xeon).", "HSE06 single point, 3 runs (173 atoms): 577 to 1,211 s each on 16 vCPUs (AMD EPYC, Intel Xeon)."]}